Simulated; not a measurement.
{"series": "added X (19.0 per nm², or 1 for each (1×1) cell of the unreconstructed face), on bare Co(0001)", "what_changes": "the halogen X", "about": "These values are gathered from the members' own records, and the series may have further members that aren't given here. A pair of members is compared in the methods that have both. The methods disagree on it if two put it in opposite orders, each by more than any stated margin, and it's otherwise too close to tell if one is within that margin. Signs are counted likewise. A percentage is null where the mean size is within the margin. Agreement between methods doesn't show that they're right.", "quantities": [{"quantity": "the mean energy of 1/2 X₂(g) → X(surface), in eV", "methods_and_checks": ["r²SCAN+rVV10, on the lowest structures that a search on learned potentials and DFT's relaxations found. A mean or a change counts from the starting surface. The cell keeps the untreated lattice, so a modified layer can be strained. Energies have no zero-point, thermal or spin–orbit terms, and none is a barrier. Against measurements, r²SCAN+rVV10 overbound atoms on metals by a mean 12% of their bonds (28% for halogens), where RPBE erred by 5%, and its shifts of levels were off by 38%. Both missed our marks."], "members": [{"member": "F", "note": "Back bonds broken in the cell: 29. Added atoms that lie beneath a neighbour: 7. Atoms other than H, N, O, S and halogens that lie over 1.2 Å from the starting places that they best match: 5 Co (up to 3.8 Å; 3 lifted by over 1.5 Å, and at most 3.0). New bonds among the surface's own atoms: 3 Co–Co.", "r²SCAN+rVV10": -3.41, "RPBE": -2.49, "rev-vdW-DF2": -2.68}, {"member": "Cl", "note": "Back bonds broken in the cell: 39. Added atoms that lie beneath a neighbour: 4. Atoms other than H, N, O, S and halogens that lie over 1.2 Å from the starting places that they best match: 9 Co (up to 6.3 Å; 3 lifted by over 1.5 Å, and at most 5.9). With so many moved, another matching of the atoms could give far fewer broken and new bonds. New bonds among the surface's own atoms: 15 Co–Co. Its own record lists a doubt.", "r²SCAN+rVV10": -1.83, "RPBE": -1.05, "rev-vdW-DF2": -1.31}], "agreement": {"margin": 0.03, "RPBE against r²SCAN+rVV10": {"on_each_member's_sign": {"agree": 2, "disagree": 0}, "on_each_pair's_order": {"agree": 1, "disagree": 0}, "mean_difference": 0.85, "mean_absolute_difference_as_percent_of_the_mean_size": 32.4, "mean_absolute_difference_in_changes_between_members_as_percent_of_their_mean_size": 8.9}, "rev-vdW-DF2 against r²SCAN+rVV10": {"on_each_member's_sign": {"agree": 2, "disagree": 0}, "on_each_pair's_order": {"agree": 1, "disagree": 0}, "mean_difference": 0.625, "mean_absolute_difference_as_percent_of_the_mean_size": 23.9, "mean_absolute_difference_in_changes_between_members_as_percent_of_their_mean_size": 13.3}}}, {"quantity": "the change of the work function, in eV", "methods_and_checks": ["r²SCAN+rVV10, on the lowest structures that a search on learned potentials and DFT's relaxations found. A mean or a change counts from the starting surface. The cell keeps the untreated lattice, so a modified layer can be strained. Energies have no zero-point, thermal or spin–orbit terms, and none is a barrier. Against measurements, r²SCAN+rVV10 overbound atoms on metals by a mean 12% of their bonds (28% for halogens), where RPBE erred by 5%, and its shifts of levels were off by 38%. Both missed our marks. A rebuilt layer's shift of levels depends on the structure that its search ended in, which all the methods share. In 76 such layers a second search moved it by a mean 22% (0.24 eV) in r²SCAN+rVV10, and by up to 2 eV, with a change of sign. It moved 78 plain overlayers' shifts by a mean 4%, and seven of those by 0.05 to 0.5 eV."], "members": [{"member": "F", "r²SCAN+rVV10": 0.47, "RPBE": 0.49, "rev-vdW-DF2": 0.56}, {"member": "Cl", "note": "Its own record lists a doubt.", "r²SCAN+rVV10": 1.88, "RPBE": 1.62, "rev-vdW-DF2": 1.35}], "agreement": {"margin": 0.03, "RPBE against r²SCAN+rVV10": {"on_each_member's_sign": {"agree": 2, "disagree": 0}, "on_each_pair's_order": {"agree": 1, "disagree": 0}, "mean_difference": -0.12, "mean_absolute_difference_as_percent_of_the_mean_size": 11.9, "mean_absolute_difference_in_changes_between_members_as_percent_of_their_mean_size": 19.9}, "rev-vdW-DF2 against r²SCAN+rVV10": {"on_each_member's_sign": {"agree": 2, "disagree": 0}, "on_each_pair's_order": {"agree": 1, "disagree": 0}, "mean_difference": -0.22, "mean_absolute_difference_as_percent_of_the_mean_size": 26.4, "mean_absolute_difference_in_changes_between_members_as_percent_of_their_mean_size": 44.0}}}]}